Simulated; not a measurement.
{"formula": "Np2C3", "space_group": "I-43d", "property": "altermagnetism and spin splitting", "method": {"name": "r²SCAN", "program": "The DFT code and BoltzTraP2 26.3.1", "known_error": "Its classing of a given order agreed with a second analysis for all 137 antiferromagnets in our tests, and r²SCAN overstated the largest splitting by 40% in the one metal that we set against photoemission (Yang et al., arXiv:2405.12575)."}, "notes": ["A mean splitting is over a k-mesh with points where symmetry allows no splitting, which in our tests made it typically 5% too low, and can hide most of a small one.", "The remaining notes are on the crystal's structure and ground state.", "A partly filled 5f shell has several states in r²SCAN, and a calculation can end in one that is up to 0.1 eV per atom above the lowest, with another gap and another ranking of the magnetic orders. In our tests, r²SCAN's volumes for metals with moments on uranium, plutonium or americium ran from 6% too small to 15% too large.", "The moments on neptunium are the spins alone, without the orbital moment, which opposes the spin and is usually as large or larger. The real moments on neptunium, and their order, may be quite different, and in many such metals they vanish.", "DFT can miss strong correlation in the 5f bands of neptunium, so the real states at the Fermi level may be quite different.", "r²SCAN can give a metal moments that are too large, or that the real one lacks, and can choose the wrong order."], "caution": "Some of these results are doubtful; see the notes after them.", "values": {"is_altermagnet": true, "largest_spin_moment_within_a_sphere_μB": 3.0, "wave_type": "d", "mean_splitting_in_the_top_1_eV_of_filled_states_eV": 0.021, "mean_splitting_in_the_bottom_1_eV_of_empty_states_eV": 0.03, "largest_splitting_in_those_filled_states_eV": 0.168, "largest_spin_polarisation_of_a_current_percent": 15, "is_clearly_below_other_sorts_of_order": false, "best_other_order_less_best_altermagnet_meV_per_magnetic_atom": 3.2}, "structure": {"cell": {"a": 8.235}, "sites": [["Np", "16c", 0.0481, 0.0481, 0.0481], ["C", "24d", 0.291, 0, 0.25]], "relaxed_in": "r²SCAN", "starting_structure": "a calculated one from the Materials Project"}, "ground_state": {"method": "r²SCAN", "program": "dft", "energy_above_hull_meV_per_atom": 0, "magnetic_order": "antiferromagnetic"}, "notes_on_the_results": {"notes": ["In the calculated order, spins are opposed in 2/3 of the Np–Np pairs at 3.42 Å and in half at 3.57 Å. The real crystal's pattern can be another.", "It is an altermagnet, of d-wave type. No translation or inversion takes one spin's atoms to the other's, but a twofold rotation does. So the two spins' bands are split, with a sign that changes across two surfaces through Γ. Of the orders that were searched, the best that isn't an altermagnet lies within 4 meV per Np of it, which is too close to rank. That compares the best order of each sort on the structure and k-points of the search's rougher runs, and so leaves out what each gains by relaxing. An order that alternates from cell to cell is no altermagnet. For each of the 4 distinct ways to double the cell, the one that is most like this order was also run, with no atom moved from this order's own relaxed structure. The lowest of those, which alternates across the (110) planes, lies within 4 meV per Np of it, which is too close to rank. The energy that is given for the best other order counts the lowest of the doubled cells too.", "The splittings leave out spin–orbit coupling, and are between each band and the same band of the other spin at its k-point. The largest splitting found in the top 1 eV of the filled states is 0.17 eV, between 0.00 and +0.17 eV from the Fermi level, at a point near k = (0.33, 0.33, 0.2). Bands are paired in order of energy, which understates a splitting where they cross. By BoltzTraP2, at 300 K and with one relaxation time for both spins, a current is polarised by up to 15%, one way roughly along [1 1 1] and the other way roughly along [1 1 −1]. Here k is in the reciprocal axes of the conventional cell.", "The remaining notes are on the crystal's structure and ground state.", "In its magnetic order, a distortion strains the crystal by up to 0.8% and shifts atoms by up to 0.03 Å, which is averaged out in the structure that is given."]}, "run_times": {"this_property": ["BoltzTraP2, band interpolation and Boltzmann transport for one spin (20 atoms, 12 bands, 214 irreducible k-points): 3 s on 16 vCPUs (Intel Xeon).", "r²SCAN single point, 5 runs (spin-polarised): from 3.8 min (20 atoms, 6×6×6 k-mesh) to 11 min (40 atoms, 108 k-points) on 16 vCPUs (AMD EPYC), summing to 41 min.", "Together these used 11 vCPU-hours."]}}